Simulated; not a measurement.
{"formula": "Ba2Pt4In3Sn", "space_group": "P-4m2", "property": "electric field gradients and quadrupole couplings", "method": {"name": "r²SCAN", "program": "dft", "known_error": "These runs use's own PAW data, which differ from the ground state's."}, "notes": ["The gradients are for atoms at rest. Vzz is the tensor's principal value of largest size. A coupling is the size of eQVzz/h, for the isotope's tabulated quadrupole moment Q (Stone, IAEA, INDC(NDS)-0833, 2021). A site's number counts its element's sites in the structure's order.", "Spin–orbit coupling is left out, which can move the gradients at and beside Pt, In and Sn. In our tests it moved some heavy elements' by next to nothing, and Bi's in Bi₂Se₃ by over half."], "caution": "Some of these results are doubtful; see the notes after them.", "structure": {"cell": {"a": 4.829, "c": 10.506}, "sites": [["Ba", "2g", 0, 0.5, 0.2368], ["Pt", "1a", 0, 0, 0], ["Pt", "1b", 0.5, 0.5, 0], ["Pt", "2g", 0, 0.5, 0.6216], ["In", "1c", 0.5, 0.5, 0.5], ["In", "2g", 0, 0.5, 0.88], ["Sn", "1d", 0, 0, 0.5]], "relaxed_in": "r²SCAN", "starting_structure": "a calculated one from the Alexandria database"}, "values": {"sites": {"Ba": {"Vzz_1e21_V_per_m2": 0.77, "asymmetry": 0.13, "isotope": "137Ba", "quadrupole_coupling_size_MHz": 4.42, "highest_NQR_line_MHz": 2.22}, "Pt1": {"Vzz_1e21_V_per_m2": 20.1, "asymmetry": 0.0, "Vzz_axis": "along c"}, "Pt2": {"Vzz_1e21_V_per_m2": 20.6, "asymmetry": 0.0, "Vzz_axis": "along c"}, "Pt3": {"Vzz_1e21_V_per_m2": 10.7, "asymmetry": 0.19, "Vzz_axis": "at right angles to c"}, "In1": {"Vzz_1e21_V_per_m2": 4.17, "asymmetry": 0.0, "isotope": "115In", "quadrupole_coupling_size_MHz": 77.8, "highest_NQR_line_MHz": 13.0}, "In2": {"Vzz_1e21_V_per_m2": -5.97, "asymmetry": 0.08, "isotope": "115In", "quadrupole_coupling_size_MHz": 112, "highest_NQR_line_MHz": 18.6}, "Sn": {"Vzz_1e21_V_per_m2": -3.93, "asymmetry": 0.0}}}, "ground_state": {"method": "r²SCAN", "program": "dft", "energy_above_hull_meV_per_atom": 9, "magnetic_order": "none"}, "notes_on_the_results": {"notes": ["By Löwdin's projections in the DFT code, Pt1's d orbitals hold 9.18 electrons, and dxy + dx²−y² − (dxz + dyz)/2 − dz² is −0.06, with z along the axis of Vzz; Pt2's d orbitals hold 9.18 electrons, and dxy + dx²−y² − (dxz + dyz)/2 − dz² is −0.05, with z along the axis of Vzz; Pt3's d orbitals hold 9.12 electrons, and dxy + dx²−y² − (dxz + dyz)/2 − dz² is +0.01, with z along the axis of Vzz. These counts move charge from anions to cations, so they compare only between sites with like neighbours, and to about 0.03 electron. A positive imbalance makes Vzz more positive, but uneven p orbitals, which aren't counted, often outweigh it.", "The gradient at Pt1, Pt2 and Pt3 is what is left of large parts that cancel.", "At Ba, In1, In2 and Sn, a coarser mesh of k-points may change the gradient by up to a quarter, or by 0.04 × 10²¹ V/m² where it is small.", "We haven't compared a gradient at Pt1, Pt2 and Pt3 with measurement, so the known error doesn't cover it."]}, "run_times": {"this_property": ["r²SCAN single point with electric field gradients (10 atoms, 1,620 k-points): 2.1 min on 4 vCPUs (Intel Xeon).", "r²SCAN single point with electric field gradients on a coarser k-mesh as a check (10 atoms, 768 k-points): 68 s on 4 vCPUs (Intel Xeon).", "r²SCAN single point (10 atoms, 384 k-points): 39 s on 4 vCPUs (AMD EPYC).", "Together these used 15 vCPU-minutes."]}}